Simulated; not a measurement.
{"formula": "In2Sn3S7", "space_group": "P2_1/m", "property": "Seebeck coefficient against doping and temperature", "of": {"carriers": "holes"}, "method": {"name": "Boltzmann equation at a constant relaxation time, on r²SCAN's bands with spin–orbit coupling", "program": "The DFT code and BoltzTraP2 26.3.1", "known_error": "In our tests on 18 doped crystals with gaps under 1 eV in r²SCAN, it missed 76 measured coefficients by 24 μV/K in the median, and nine in ten by under 100. Our checks add no k-points between the lines that a note describes, so a value can occasionally be off by several times what they show, above all where many bands cross near an edge, as in a supercell."}, "notes": ["Each mass is that of one parabolic band with as many holes and the same conductivity or Seebeck coefficient. Those are of the holes alone, and count the undoped crystal's own among them.", "The values without an axis are for grains of all orientations side by side. In so low a symmetry the axes are the conductivity's principal ones, which are found anew at each doping and temperature.", "While one sign of carrier conducts, the coefficient depends on how the relaxation time changes with energy, and not on its length. The second set of values has scattering in proportion to the density of states, which in doped crystals missed measurements by more, nearly always falling short, and sometimes had the wrong sign.", "The highest power factor is sought among the dopings of 10¹⁷ to 10²¹ per cm³ that give the coefficient the carriers' own sign, and leave the Fermi level within 0.5 eV of the gap.", "Doping only moves the Fermi level in the static crystal's bands, which is crude at 10²¹ per cm³. Phonon drag and polarons are left out, and whether the crystal can be so doped or so heated isn't calculated."], "caution": "Some of these results are doubtful; see the notes after them.", "values": {"net_doping_per_cm3": [1e+18, 1e+19, 1e+20, 1e+21], "seebeck_coefficient_microvolt_per_K": {"300 K": [518, 321, 135, 34], "600 K": [534, 391, 197, 63], "900 K": [15, 333, 242, 95]}, "seebeck_coefficient_with_scattering_by_density_of_states_microvolt_per_K": {"300 K": [478, 281, 101, -28], "600 K": [523, 363, 174, 4], "900 K": [144, 343, 213, 31]}, "seebeck_coefficient_by_axis_microvolt_per_K": {"best conducting": {"300 K": [503, 306, 163, 23], "600 K": [572, 424, 230, 58], "900 K": [63, 370, 268, 93]}, "second": {"300 K": [543, 346, 114, 117], "600 K": [523, 353, 151, 87], "900 K": [84, 322, 184, 102]}, "third": {"300 K": [487, 290, 100, 81], "600 K": [358, 365, 178, 71], "900 K": [-244, 140, 259, 100]}}, "conductivity_over_relaxation_time_1e18_per_ohm_m_s": {"300 K": [0.03, 0.3, 2.7, 13], "600 K": [0.025, 0.24, 2.2, 13], "900 K": [0.13, 0.24, 1.9, 13]}, "conductivity_over_relaxation_time_by_axis_1e18_per_ohm_m_s": {"best conducting": {"300 K": [0.044, 0.43, 3.7, 35], "600 K": [0.039, 0.37, 3.7, 33], "900 K": [0.23, 0.42, 3.6, 30]}, "second": {"300 K": [0.036, 0.36, 3.7, 3.2], "600 K": [0.03, 0.28, 2.4, 4.8], "900 K": [0.11, 0.22, 1.7, 5.7]}, "third": {"300 K": [0.0091, 0.089, 0.67, 1.9], "600 K": [0.0068, 0.056, 0.48, 3.0], "900 K": [0.07, 0.068, 0.42, 3.4]}}, "undoped_seebeck_coefficient_microvolt_per_K": {"300 K": -245, "600 K": -111, "900 K": -59}, "undoped_seebeck_coefficient_with_scattering_by_density_of_states_microvolt_per_K": {"300 K": -155, "600 K": 35, "900 K": 83}, "undoped_seebeck_coefficient_by_axis_microvolt_per_K": {"best conducting": {"300 K": -187, "600 K": -55, "900 K": -14}, "second": {"300 K": -228, "600 K": -47, "900 K": -26}, "third": {"300 K": -358, "600 K": -327, "900 K": -236}}, "undoped_conductivity_over_relaxation_time_1e18_per_ohm_m_s": {"300 K": 4.9e-06, "600 K": 0.0094, "900 K": 0.13}, "undoped_conductivity_over_relaxation_time_by_axis_1e18_per_ohm_m_s": {"best conducting": {"300 K": 5.7e-06, "600 K": 0.014, "900 K": 0.22}, "second": {"300 K": 5.3e-06, "600 K": 0.0086, "900 K": 0.1}, "third": {"300 K": 3.8e-06, "600 K": 0.0061, "900 K": 0.075}}, "undoped_carriers_of_each_sign_per_cm3": {"300 K": 68000000000000.0, "600 K": 1.7e+17, "900 K": 3.2e+18}, "fermi_level_below_the_valence_band_top_eV": {"300 K": [-0.1, -0.03, 0.04, 0.29], "600 K": [-0.24, -0.13, 0.01, 0.26], "900 K": [-0.31, -0.23, -0.05, 0.24]}, "conductivity_mass_in_electron_masses": {"300 K": [0.95, 0.95, 1.0, 2.1], "600 K": [1.2, 1.2, 1.3, 2.1], "900 K": [1.4, 1.4, 1.5, 2.1]}, "seebeck_mass_in_electron_masses": {"300 K": [1.2, 1.2, 1.1, 1.1], "600 K": [1.1, 1.1, 1.0, 1.1], "900 K": [1.0, 1.0, 1.0, 1.1]}, "highest_power_factor_over_relaxation_time_1e10_W_per_m_K2_s": {"300 K": 5.1, "600 K": 8.7, "900 K": 13}, "doping_at_that_power_factor_per_cm3": {"300 K": 7e+19, "600 K": 1e+20, "900 K": 3e+20}, "seebeck_coefficient_at_that_power_factor_microvolt_per_K": {"300 K": 164, "600 K": 179, "900 K": 170}, "gap_of_these_bands_eV": 0.69}, "structure": {"cell": {"a": 11.529, "b": 3.791, "c": 13.237, "beta": 105.67}, "sites": [["In", "2e", 0.0193, 0.25, 0.1247], ["In", "2e", 0.9717, 0.25, 0.6095], ["Sn", "2e", 0.302, 0.25, -0.0152], ["Sn", "2e", 0.3414, 0.25, 0.7202], ["Sn", "2e", 0.3894, 0.25, 0.389], ["S", "2e", 0.1053, 0.25, 0.8191], ["S", "2e", 0.1555, 0.25, 0.3275], ["S", "2e", 0.5892, 0.25, 0.734], ["S", "2e", 0.6037, 0.25, 0.1266], ["S", "2e", 0.6195, 0.25, 0.475], ["S", "2e", 0.8603, 0.25, 0.9394], ["S", "2e", 0.8833, 0.25, 0.4104]], "relaxed_in": "r²SCAN", "starting_structure": "a calculated one from the Materials Project"}, "ground_state": {"method": "r²SCAN", "program": "dft", "energy_above_hull_meV_per_atom": 41, "magnetic_order": "none"}, "notes_on_the_results": {"notes": ["The undoped crystal's own electrons and holes change the coefficient by 10 μV/K or more up to 10¹⁸ per cm³ at 600 K and up to 10¹⁹ at 900 K, and the second set's often at heavier doping and lower temperature too. Those values hang on the gap, and on giving electrons and holes the same relaxation time. r²SCAN usually makes a gap too narrow. HSE06 gives these bands a gap of 1.02 eV.", "The bands have a gap of 0.69 eV, against a gap of 0.69 eV without spin–orbit coupling.", "The sums count the calculated bands' states within 1.2 eV of the band edges, with BoltzTraP2's limit on the Fermi function's argument (fd._FD_XMAX) set to 60. For the second set, our script finds the mean squared velocity at each energy in bins of 0.005 meV, on up to eight randomly shifted k-meshes.", "BoltzTraP2 interpolated the bands from 2,240 k-points that symmetry leaves distinct, and misses further points near the edges by about 1 meV. The crystal's lattice planes lie up to 12.7 Å apart, so each k-point near a band edge was put on a line of 16 across the zone, at right angles to those planes. As a check, the sums were repeated with lines of half as many, and with a Fourier series that is smoother from one line to the next, each time with other random shifts. That changes the given tables of Seebeck coefficients and conductivities by 5% or less, with a coefficient's size taken as at least 86 μV/K and at most 500.", "The undoped values hang on the gap, and the coefficient above all on the assumption that electrons and holes have the same relaxation time. At 600 and 900 K the two sets disagree even in its sign, so the bands alone don't settle it. At 300 K they hold only for a perfect crystal, since a real one's defects can outnumber so few carriers.", "The remaining notes are on the crystal's structure and ground state.", "At its size, the gap in r²SCAN is typically 20 to 40% too narrow, by our tests, and can be under half the real one."]}, "run_times": {"this_property": ["r²SCAN+SOC single point with band energies, 3 runs (24 atoms, 42 k-points): from 50 s (bands at 25 k-points) to 2.7 min (bands at 174 k-points) on 16 vCPUs (AMD EPYC), summing to 5.8 min.", "r²SCAN+SOC single point with band energies, 11 runs (24 atoms, 42 k-points, bands at 178 k-points): 2.8 to 8.6 min each on 16 vCPUs (Intel Xeon), summing to 54 min.", "BoltzTraP2, band interpolation and Boltzmann transport, 3 runs (24 atoms, 14 bands): from 13 s (1,128 irreducible k-points) to 36 s (2,240 irreducible k-points) on 4 vCPUs (AMD EPYC), summing to 82 s.", "Together these used 16 vCPU-hours."]}}